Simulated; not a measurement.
{"formula": "TiTa4Nb3", "space_group": "Pmmm", "property": "orbital make-up of the electronic states", "method": {"name": "r²SCAN, with Löwdin's projections of the states", "program": "our DFT code", "known_error": "In our tests on 61 crystals, our DFT code and VASP agreed within 0.05 eV on a centre and 1 point on a share nine times in ten, but another choice of orbitals often changes a share by 10 to 60% of itself, and typically moves a centre by 0.1 eV, or by 0.3 for an early metal's d and 0.7 for a metal's p."}, "notes": ["Our DFT code projects the states on free atoms' orbitals, made orthogonal by Löwdin's method, and our own script averages over energy, so counts and shares are approximate.", "A shell's centre is the mean energy of the middle 80% of its filled states, over all its element's atoms, and its marks are the means around their 10% and 90% points. Its count includes its share of the bonds, so a formally empty shell has one too.", "Energies are from the Fermi level, and states are counted down to −17 eV. A shell may have gaps between its marks, so its centre is a mean and needn't be a level. Weight in a distant band can pull a mark far out, and the centre too.", "Densities of states are of both spins, and are converged to about 5%, except beside narrow peaks and in dips. Those at the Fermi level are averaged over about 0.1 eV, so beside a steep edge they take in its tail.", "The rest of the states lies in shells that aren't named, such as most elements' outer s, or in no orbital, as between the atoms. Most metals' empty p shells aren't projected on, so their neighbours' counts and shares take in part of that weight.", "These states are calculated without spin–orbit coupling, which would split Ta 5d."], "caution": "The crystal's structure or ground state is in some doubt; see the notes after the results.", "structure": {"cell": {"a": 3.305, "b": 4.658, "c": 9.301}, "sites": [["Ti", "1a", 0, 0, 0], ["Ta", "1f", 0.5, 0.5, 0], ["Ta", "1h", 0.5, 0.5, 0.5], ["Ta", "2s", 0.5, 0, 0.2526], ["Nb", "1c", 0, 0, 0.5], ["Nb", "2r", 0, 0.5, 0.2452]], "relaxed_in": "r²SCAN", "starting_structure": "a calculated one from the Alexandria database"}, "values": {"filled_shells": {"Ti 3d": {"electrons_per_atom": 2.8, "centre_eV": -1.24, "lower_mark_eV": -3.1, "upper_mark_eV": -0.2}, "Ta 5d": {"electrons_per_atom": 4.0, "centre_eV": -1.62, "lower_mark_eV": -3.4, "upper_mark_eV": -0.3}, "Nb 4d": {"electrons_per_atom": 4.4, "centre_eV": -1.7, "lower_mark_eV": -3.6, "upper_mark_eV": -0.3}}, "states_at_the_fermi_level_per_eV_per_atom": 1.31, "mean_states_per_eV_per_atom_in_ranges_from_the_fermi_level": {"−1.5 to 0 eV": 1.56, "−0.3 to 0 eV": 1.64, "0 to 0.3 eV": 1.15, "0 to 1.5 eV": 0.69}, "shares_at_the_fermi_level_percent": {"Ta 5d": 40, "Nb 4d": 31, "Ti 3d": 13, "the rest": 15}, "states_at_the_fermi_level_per_eV_per_atom_of_its_element": {"Ti 3d": 1.38, "Ta 5d": 1.05, "Nb 4d": 1.1}}, "ground_state": {"method": "r²SCAN", "program": "our DFT code", "energy_above_hull_meV_per_atom": 31, "magnetic_order": "antiferromagnetic", "kind_of_order_is_decided_in_this_method": false}, "notes_on_the_results": {"notes": ["Within 1.5 eV of the Fermi level the density of states, per eV and atom and averaged over about 0.1 eV, is highest (1.94) at −1.45 eV. It stays above half of that from −1.63 to +0.42 eV, which reaches beyond those 1.5 eV. Within 1.5 eV of the Fermi level it is lowest (0.31) at +1.15 eV.", "The remaining notes are on the crystal's structure and ground state.", "The magnetic order is undecided, since the lowest states are too close to rank with confidence. Only some starts reach its moments, and DFT often gives such a metal moments that the real one lacks, so this one's may not be real."]}, "run_times": {"this_property": ["Our DFT code, r²SCAN single point with density of states (16 atoms, 192 k-points, 980-point k-mesh for the density of states, spin-polarised): 84 s on 16 vCPUs (AMD EPYC)."]}}